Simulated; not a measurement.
{"formula": "NaV2O4", "space_group": "Pmmn", "property": "relaxed structure and formation energy", "method": {"name": "r²SCAN+U (U = 1 eV on V)", "program": "dft", "known_error": "On oxides and halides with a U in our tests, it missed measured formation enthalpies by 0.03 eV per atom and volumes by 1% on average. Its competing phases and elements may have used one too. Put on one zero, their energies agreed within 0.13 meV per atom in nine of ten, but about one magnetic run in fifty ended in another state."}, "notes": ["A learned potential took the relaxation's first steps, and DFT finished it. No distortion of lower symmetry was looked for, except any that an order of spins or orbitals brings, so the crystal may be unstable against one.", "The hull is built from a list of measured and predicted phases of these elements, in the same method. Most of those were relaxed by a learned potential and then loosely by DFT, which in a few left the potential's cell as it was.", "The energies of the metals with a U, and of O₂, F₂ and Cl₂, each have a shift that is fitted to measured formation enthalpies.", "A label such as Na1 counts that element's sites, in the structure's order.", "The formation energy is relative to bcc Na, V's fitted energy and O₂'s fitted energy.", "A real form can lie above another if it is made at high pressure or temperature. DFT can also misrank two forms, as r²SCAN puts rutile above anatase, and hcp Co above bcc.", "In our tests on oxides, the gap in r²SCAN with a U missed measured ones by 0.5 eV on average, and was about as often too wide as too narrow.", "r²SCAN+U can choose the wrong magnetic order, or give one to a crystal that really has none."], "caution": "Some of these results are doubtful; see the notes after them.", "values": {"formation_energy_eV_per_atom": -2.405, "energy_above_hull_meV_per_atom": 35, "band_gap_eV": 0.33, "gap_is_direct": true, "least_direct_gap_eV": 0.33, "density_g_per_cm3": 3.76, "volume_Å3_per_atom": 11.91, "magnetic_order": "ferromagnetic", "kind_of_order_is_decided_in_this_method": false, "net_moment_μB_per_formula_unit": 3.0, "dimensions_of_bonding": 3, "is_polar": false, "nearest_neighbours_Å": {"V–O": 1.82, "Na–O": 2.37}, "neighbours": {"Na1 and Na2": "6 O at 2.37 to 2.51 Å [distorted NaO₆ trigonal prism]", "V1": "6 O (4 at 1.97 and 2 at 2.05 Å) [VO₆ octahedron, angles 83 to 97°]", "V2": "6 O (1 at 1.82, 1 at 1.96 and 4 at 2.00 Å) [VO₆ octahedron, angles 83 to 100°]", "O1": "3 V (1 at 1.82 and 2 at 2.05 Å) and 1 Na at 2.37 Å", "O2": "3 V (1 at 1.96 and 2 at 1.97 Å) and 1 Na at 2.37 Å", "O3": "3 V (1 at 1.97 and 2 at 2.00 Å) and 2 Na at 2.49 and 2.51 Å"}, "shortest_distances_of_other_pairs_Å": {"V–V": 2.82, "Na–V": 2.94, "Na–Na": 3.52}, "lowest_mixture_of_other_formulas": [{"formula": "Na3V5O12", "space_group": "Ia-3d", "share_of_atoms": 0.476, "formation_energy_eV_per_atom": -2.457, "structure_is_from": "Alexandria"}, {"formula": "NaVO2", "space_group": "R-3m", "share_of_atoms": 0.286, "formation_energy_eV_per_atom": -2.346, "structure_is_from": "the Materials Project"}, {"formula": "V2O3", "space_group": "C2/c", "share_of_atoms": 0.238, "formation_energy_eV_per_atom": -2.517, "structure_is_from": "the Materials Project"}], "energy_above_that_mixture_meV_per_atom": 35}, "measured": ["Measured on NaV2O4 (C2/c): volume 11.58 Å³/atom (293 K, diffraction)."], "structure": {"origin_choice": 2, "cell": {"a": 5.981, "b": 11.267, "c": 4.948}, "sites": [["Na", "2a", 0.25, 0.25, 0.1561], ["Na", "2b", 0.25, 0.75, 0.4704], ["V", "4c", 0, 0, 0], ["V", "4e", 0.25, 0.01, 0.5168], ["O", "4e", 0.25, 0.0977, 0.8257], ["O", "4e", 0.25, 0.5824, 0.1808], ["O", "8g", 0.0058, 0.5929, 0.6631]], "relaxed_in": "r²SCAN+U (U = 1 eV on V)", "before_relaxation": {"source": "a calculated one from the Materials Project", "space_group": "Pmmn", "origin_choice": 2, "cell": {"a": 5.783, "b": 11.292, "c": 5.019}, "sites": [["Na", "2a", 0.25, 0.25, 0.1489], ["Na", "2b", 0.25, 0.75, 0.4702], ["V", "4c", 0, 0, 0], ["V", "4e", 0.25, 0.0085, 0.5067], ["O", "4e", 0.25, 0.0947, 0.8428], ["O", "4e", 0.25, 0.5877, 0.1762], ["O", "8g", 0.0021, 0.5946, 0.6677]]}}, "notes_on_the_results": {"notes": ["Through its 6 O, Na1 shares edges with 2 Na and 6 V, and corners with 6 V. Through its 6 O, Na2 shares faces with 2 V, edges with 2 Na, and corners with 12 V. Through its 6 O, V1 shares edges with 2 Na and 6 V, and corners with 4 Na. Through its 6 O, V2 shares a face with 1 Na, edges with 1 Na and 6 V, and corners with 5 Na.", "Another structure of this formula, one from the Materials Project in space group Pnma, lies 35 meV per atom below the crystal. That structure has a formation energy of −2.440 eV per atom and 10.0 Å³ per atom, and is listed with 28 atoms in its primitive cell. On its own mesh of k-points, that structure's gap is zero in r²SCAN+U (a full calculation may find another magnetic order, and a gap that differs by about 1 eV). The Materials Project or the COD lists a sample in that space group.", "The relaxed crystal is itself among the listed phases, one from the Materials Project, and the Materials Project or the COD lists a sample in its space group.", "The magnetic order is undecided, since the lowest states are too close to rank with confidence.", "The gap depends on the order: in r²SCAN+U and on the same k-points, another state, with opposed spins and no net moment, has a gap that is 0.08 eV wider.", "Occupations of the d shells' natural orbitals, out of 1 for each spin, with U = 1 eV on V: V1, majority 0.97, 0.82, 0.32, 0.24, 0.16 and minority 0.26, 0.22, 0.12, 0.10, 0.08; V2, majority 0.98, 0.37, 0.33, 0.31, 0.27 and minority 0.30, 0.27, 0.15 × 2, 0.10.", "The electrons with a U may settle in several states, and this is the lowest that a search found in this cell.", "The band gap is direct, at Γ. Both edges of the gap belong to the majority spin."]}, "run_times": {"relaxation_and_ground_state": ["The learned potential PET-OMat, first guess at the structure, which DFT may not use (28 atoms): 10 s on 4 vCPUs (AMD EPYC).", "r²SCAN+U single point, 8 runs (28 atoms): from 20 s (60 k-points, light settings) to 1.7 min (128 k-points, spin-polarised) on 4 vCPUs, summing to 6.7 min.", "r²SCAN+U single point, 41 runs (spin-polarised): from 16 s (28 atoms, 60 k-points, light settings) to 2.4 min (56 atoms, 64 k-points) on 16 vCPUs (AMD EPYC), summing to 36 min.", "r²SCAN+U single point (112 atoms, 16 k-points, spin-polarised, light settings): 5 s on one H100 GPU.", "r²SCAN+U search for the lowest filling of the orbitals, 2 runs (28 atoms, 8 k-points, spin-polarised, light settings): 26 s to 7.2 min each on 4 vCPUs.", "r²SCAN+U relaxation (28 atoms, 60 k-points, spin-polarised, 17 steps): 2.9 min on 4 vCPUs (Intel Xeon 6975P-C).", "r²SCAN+U relaxation, 8 runs (spin-polarised): from 1.9 min (56 atoms, 60 k-points, 2 steps) to 7.0 min (56 atoms, 45 k-points, 10 steps) on 16 vCPUs, summing to 28 min.", "r²SCAN+U single point, 14 runs (spin-polarised, light settings): from 38 s to 90 s (both of those: 28 atoms, 60 k-points) on 16 vCPUs (AMD EPYC), summing to 14 min.", "r²SCAN+U single point (56 atoms, 60 k-points, spin-polarised): 14 min on 32 vCPUs (Intel Xeon).", "r²SCAN+U relaxation (56 atoms, 45 k-points, spin-polarised, 6 steps): 28 min on 32 vCPUs (AMD EPYC).", "r²SCAN+U single point with band energies, 2 runs (28 atoms, 128 k-points, spin-polarised): 23 s (bands at 4 k-points) and 57 s (bands at 102 k-points) on 16 vCPUs (AMD EPYC).", "Together these used 45 vCPU-hours and 5 s of an H100."]}}